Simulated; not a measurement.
{"formula": "TiMn2B4", "space_group": "Immm", "property": "plasma frequency and Fermi velocity", "method": {"name": "r²SCAN", "program": "The DFT code and BoltzTraP2 26.3.1", "known_error": "In our tests on 28 metals, its plasma frequencies missed the measured ones by 13% in the median and were mostly too high, most of all in the magnets Fe and FeSn, at 1.7 and 2.6 times the measured."}, "notes": ["BoltzTraP2 interpolated the bands from 554 irreducible k-points. The sums over the Fermi surface are at 300 K, without spin–orbit coupling. The plasma frequency is Drude's, unscreened. All electrons are taken to have one mean free path λ, which isn't calculated. Correlations that make electrons heavier are left out.", "These are the figures of the magnetic order that is given, and can change much with that order.", "The remaining notes are on the crystal's structure and ground state.", "r²SCAN can give a metal moments that are too large, or that the real one lacks, and can choose the wrong order."], "structure": {"cell": {"a": 2.978, "b": 3.111, "c": 12.845}, "sites": [["Ti", "2a", 0, 0, 0], ["Mn", "4j", 0.5, 0, 0.1874], ["B", "4i", 0, 0, 0.4313], ["B", "4j", 0.5, 0, 0.3573]], "relaxed_in": "r²SCAN", "starting_structure": "a calculated one, made by putting other elements into a structure from the Materials Project or the Crystallography Open Database and relaxing it with the learned potential PET-OMat"}, "values": {"plasma_frequency_eV": 3.84, "rms_fermi_velocity_1e5_m_per_s": 4.26, "resistivity_times_mean_free_path_1e-16_ohm_m2": 15.1, "lowest_plasma_frequency_eV": 3.33, "highest_plasma_frequency_eV": 4.36, "resistivity_times_mean_free_path_along_best_axis_1e-16_ohm_m2": 12.0, "resistivity_times_mean_free_path_along_worst_axis_1e-16_ohm_m2": 19.5, "spin_polarisation_of_current_percent": 13}, "ground_state": {"method": "r²SCAN", "program": "dft", "energy_above_hull_meV_per_atom": 31, "magnetic_order": "ferromagnetic"}, "notes_on_the_results": {"notes": ["The plasma frequency is 4.36 eV along a, 3.77 along b and 3.33 along c, with a root mean square of 3.84.", "The resistivity times λ is 12.0 × 10⁻¹⁶ Ω m² along a, 15.6 along b and 19.5 along c, with a harmonic mean of 15.1.", "The mean plasma frequency is 2.89 eV for the majority spin and 2.54 eV for the minority spin, which add in squares. In these sums the two spins have 0.13 and 0.14 states per eV and atom, with root-mean-square velocities of 4.59 and 3.93 × 10⁵ m/s. With one relaxation time, the current's spin polarisation is 13%, in favour of the majority spin."]}, "run_times": {"this_property": ["r²SCAN single point with band energies, 3 runs (7 atoms, 1,536 k-points, spin-polarised): from 10 s (bands at 214 k-points) to 13 s (bands at 554 k-points) on 16 vCPUs (AMD EPYC), summing to 33 s.", "BoltzTraP2, band interpolation and Boltzmann transport, 2 runs (7 atoms): 7 s (7 bands, 214 irreducible k-points) and 12 s (8 bands, 554 irreducible k-points) on 4 vCPUs (AMD EPYC).", "Together these used 10 vCPU-minutes."]}}